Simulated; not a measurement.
{"formula": "ScZr4Ru", "space_group": "C2/m", "property": "relaxed structure and formation energy", "method": {"name": "r²SCAN", "program": "dft", "known_error": "On alloys and other crystals with few anions or none in our tests, it missed measured formation enthalpies by 0.05 eV per atom and volumes by 1.5% on average. Its competing phases and elements may have used any of our builds. Put on one zero, their energies agreed within 0.13 meV per atom in nine of ten, but about one magnetic run in fifty ended in another state."}, "notes": ["A learned potential took the relaxation's first steps, and DFT finished it. No distortion of lower symmetry was looked for, except any that an order of spins or orbitals brings, so the crystal may be unstable against one.", "The hull is built from a list of measured and predicted phases of these elements, in the same method. Most of those were relaxed by a learned potential and then loosely by DFT, which in a few left the potential's cell as it was.", "In our tests the cohesive energies of 22 transition metals missed by 0.4 eV per atom on average, and a compound carries its elements' errors in proportion.", "The states at the Fermi level are averaged over about 0.1 eV.", "A label such as Zr1 counts that element's sites, in the structure's order.", "The formation energy is relative to hcp Sc (ferromagnetic in r²SCAN, unlike the real metal; the moments lower that metal by about 40 meV per Sc atom), ω-Zr (lower in r²SCAN than its usual form) and hcp Ru.", "Our list of phases has no other structure of this formula, so none was compared."], "values": {"formation_energy_eV_per_atom": -0.205, "energy_above_hull_meV_per_atom": 55, "cohesive_energy_eV_per_atom": 5.72, "band_gap_eV": 0.0, "states_at_fermi_level_per_eV_per_atom": 0.78, "unenhanced_sommerfeld_coefficient_mJ_per_K2_per_mol_of_atoms": 1.84, "density_g_per_cm3": 6.68, "volume_Å3_per_atom": 21.18, "magnetic_order": "none", "dimensions_of_bonding": 3, "is_polar": false, "nearest_neighbours_Å": {"Zr–Ru": 2.62, "Sc–Ru": 3.03}, "neighbours": {"Sc": "2 Ru at 3.03 Å and 12 Zr at 3.17 to 3.41 Å", "Zr1": "1 Ru at 2.62 Å, 7 Zr at 2.84 to 3.28 Å and 3 Sc (2 at 3.17 and 1 at 3.33 Å)", "Zr2": "2 Ru at 2.90 Å, 8 Zr at 3.01 to 3.28 Å and 3 Sc (1 at 3.19 and 2 at 3.41 Å)", "Ru": "6 Zr (2 at 2.62 and 4 at 2.90 Å) and 2 Sc at 3.03 Å"}, "lowest_mixture_of_other_formulas": [{"formula": "ScZr8", "space_group": "P6/mmm", "share_of_atoms": 0.629, "formation_energy_eV_per_atom": -0.02, "structure_is_by_analogy": true}, {"formula": "ScZr5Ru6", "space_group": "Cmmm", "share_of_atoms": 0.258, "formation_energy_eV_per_atom": -0.735, "structure_is_from": "Alexandria"}, {"formula": "Sc2Ru", "space_group": "I4/mmm", "share_of_atoms": 0.113, "formation_energy_eV_per_atom": -0.506, "structure_is_from": "OQMD"}], "energy_above_that_mixture_meV_per_atom": 55}, "structure": {"cell": {"a": 10.438, "b": 4.858, "c": 6.054, "beta": 124.12}, "sites": [["Sc", "2a", 0, 0, 0], ["Zr", "4i", 0.2882, 0, 0.6449], ["Zr", "4i", 0.3552, 0, 0.1974], ["Ru", "2c", 0, 0, 0.5]], "relaxed_in": "r²SCAN", "before_relaxation": {"source": "a calculated one from the Alexandria database", "space_group": "C2/m", "cell": {"a": 10.455, "b": 4.869, "c": 6.056, "beta": 124.22}, "sites": [["Sc", "2a", 0, 0, 0], ["Zr", "4i", 0.2916, 0, 0.6478], ["Zr", "4i", 0.354, 0, 0.1968], ["Ru", "2c", 0, 0, 0.5]]}}, "notes_on_the_results": {"notes": ["No lower state came from starting with parallel or opposed spins."]}, "run_times": {"relaxation_and_ground_state": ["The learned potential PET-MAD, first guess at the structure, which DFT may not use (6 atoms): 13 s on 4 vCPUs (AMD EPYC).", "r²SCAN single point, 17 runs (6 atoms): from 10 s (256 k-points, light settings) to 25 s (256 k-points, spin-polarised, light settings) on 4 vCPUs (AMD EPYC), summing to 5.2 min.", "r²SCAN single point, 2 runs (12 atoms, 128 k-points, spin-polarised, light settings): 10 to 13 s each on 16 vCPUs (AMD EPYC).", "r²SCAN relaxation (6 atoms, 288 k-points, 6 steps): 10 s on 16 vCPUs (AMD EPYC).", "r²SCAN single point with band energies (6 atoms, 384 k-points, bands at 446 k-points): 14 s on 16 vCPUs (AMD EPYC).", "Together these used 34 vCPU-minutes."]}}